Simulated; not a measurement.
{"property": "capture of carriers at a defect's level", "host": "α-quartz SiO₂", "formula": "SiO2", "space_group": "P3_221", "defect": "B on a site of Si next to an interstitial F", "symbol": "B_Si–F_i", "level": "(-1/-2)", "method": "Every value is calculated by DFT, and not measured, in our plane-wave PAW DFT code. Each is under its method's name: the screened hybrid HSE06; DD-r²SCAN, which is r²SCAN with a share of 1/ε∞ = 0.417 of unscreened exact exchange; the middle-range hybrid HISS; or plain r²SCAN, whose gap is too narrow. The cell has 144 sites, on r²SCAN's lattice, with one mean-value k-point and smooth cutoffs centred on 510 eV (HSE06 and HISS) and 570 eV (DD-r²SCAN and r²SCAN). Each charge's start came from a search of many sites, shapes and spins in r²SCAN and HSE06, on an earlier build. HSE06 relaxed those starts. To find two states that a downhill path joins, one charge's structure is then given the other charge and relaxed. Each method relaxed both states at those spins, and followed each along the line through the minima, with closed shells kept unpolarised. Lower electronic states were searched for at both minima's structures, and not at the other points. The points take a looser SCF tolerance than the default, which moved a test's energy by under 0.2 meV. Where the carrier leaves its orbital on the defect, the difference of the two curves is extended as a straight line. Levels have Kumagai and Oba's correction (Phys. Rev. B 89, 195205), and count from that method's own band edges. The ions beyond the cell are added, as a second vibration that a point charge displaces, to the relaxation energies, Huang–Rhys factors, light, barriers and cross-sections. Cross-sections follow Alkauskas, Yan and Van de Walle (Phys. Rev. B 90, 075202), on each method's anharmonic curves. All take HSE06's electron–phonon coupling with the bands within 26 meV of the edge, uncorrected for the cell's charge, and a point charge's Sommerfeld factor at HSE06's harmonic mean mass. That analysis is by our own code. There is no spin–orbit coupling, dispersion term, vibrational entropy or narrowing of the gap by vibrations.", "lab_check": {"result": "This kind missed most of the marks that were set before it was compared with measurements. Only its levels passed. The figures are HSE06's, mostly for Si, Ge and GaN, and no gate oxide or silicon nitride was checked.", "levels": "Passed in HSE06 and DD-r²SCAN, and missed in the other two. 55 of 57 were found, and missed by 0.13 eV on average (10% of the gap), and by up to 0.67. DD-r²SCAN's missed by 0.13, HISS's by 0.18 and r²SCAN's by 0.28. Differences within a host missed by 0.14 eV, which is 90% of their mean size, though those over 0.2 eV had the right sign in 93% of pairs. The only three in oxides (Ga₂O₃ and ZnO) were all about 0.4 eV too shallow (34 to 71% of their depth). HSE06's gaps of GaN and AlN are 8% too narrow, and the other hybrids' 5 to 16% too wide. Oxides' gaps may be further off.", "relaxation_energies": "Missed. 20 were too large by 0.17 eV on average (53% of the measured mean), as an offset and not a factor, and the other hybrids' were larger still. In GaN about 0.07 eV of that comes from how the measured ones are defined. Changes within a host were good to 28%, and those over 0.1 eV had the right sign in 96% of pairs. Ten phonon energies were 37% too low, largely as they leave out the ions beyond the cell.", "light": "Missed. All 16 energies were too low, by 0.45 eV on average (17%; DD-r²SCAN's missed by 12% and HISS's by 11%) and by up to 1.3 in ZnO, though changes over 0.2 eV within a host all had the right sign. Ten widths in GaN were within 11% on average, but their order was unreliable.", "cross_sections": "Missed badly. 30 of 44 got a value. The 16 that release under three times their relaxation energy were off by a median factor of 10, and by up to 10⁵. The other 14 were off by a median factor of about 6,000, and by up to 10¹⁰ or more, nearly all too low, as were all 7 at attractive centres.", "barriers": "Missed. The cross-sections' own had a value for only 11, which missed by 0.02 eV on average, or as much as their size. Of the 16 classical barriers on the curves, 8 were under 0.1 eV, and the rest were 0.12 to 2.3 eV. So a high barrier or a small cross-section here doesn't show that the real capture is slow."}, "known_error": "A random sample, of 69 levels of 25 defects, was repeated in HSE06 in a cell about twice as large, at one k-point. In gaps over 2 eV the levels moved by 0.3% of the gap on average, the relaxation energies by 1.5% of their mean and the barriers by 5% of theirs. In narrower gaps those were 1.3%, 7% and 27%, the last mostly in a few cases. Cross-sections typically moved under twofold, but at worst by over 10⁵ (in Ge). By the later, fuller set of those repeats, about one in nine distances between the minima, and one in seven Huang–Rhys factors, moved by 10% or more. Searching 26 crossings in all coordinates changed their barriers by about 20% of their mean, and lowered 5 by over 0.1 eV. In a small cell, VASP's HSE06 repeated 172 sums of the two relaxation energies to 0.3% of their mean in the wider gaps, and to 0.5% in the narrower. In one more it ended in another electronic state, and was 55% higher. A barrier that rests on an extended curve is rough. Searching 61 defects again, with three times the random moves, found a lower state at 7 of their 183 stable charges (4%).", "definitions": "Q is the mass-weighted distance along the straight line from the higher charge's minimum (x = 0) to the lower's (x = 1). A charge's relaxation energy is its energy at the other's structure above its own minimum. Its phonon energy is from the cell's curvature along Q about that minimum, and its Huang–Rhys factor counts the phonons in its relaxation. A barrier on the curves is the least classical energy at which the two states meet, with the carrier at its band's edge. Tunnelling or a crossing off the line can make a real activation energy far lower, and a repulsive centre's field adds to it. Marcus's is (released − λ)²/4λ, for the mean relaxation energy λ, where the two are within twofold. A capture is inverted if it releases more than the final charge's relaxation energy. Light's energies are vertical ones, between the level and that band's edge. They're given where they lie in the gap and both charges keep the carrier on the defect, and don't show that it glows. A width is at half height, for a Gaussian. It takes one vibration along the line for all those in the cell, and so is narrower than they would give wherever soft and stiff ones both take part. A cross-section is for direct capture by many phonons alone, into one final structure, and is the coefficient over √(3kT/m), with the density-of-states mass. It leaves out capture through excited or hydrogen-like states, other vibrations, Auger capture and light, so a real one can be far larger. The carrier is taken to be in its band, though many oxides trap holes by themselves. A host's atom between the sites, with an empty site beside it, has sometimes just swung aside by about 1 Å, with its bonds whole. A small v is a vacancy.", "notes_with_values_in_HSE06_unless_they_name_another_method": ["Some of these results are doubtful; see the notes after them."], "band_gap_eV": {"HSE06": 7.82, "DD-r²SCAN": 10.58, "HISS": 8.97, "r²SCAN": 6.61}, "level_above_valence_band_eV": {"HSE06": 4.64, "DD-r²SCAN": 6.41, "HISS": 5.26, "r²SCAN": 3.82}, "distance_between_the_minima_u½Å": {"HSE06": 2.39, "DD-r²SCAN": 2.41, "HISS": 2.43, "r²SCAN": 2.4}, "longest_move_of_an_atom_Å": {"HSE06": 0.18, "DD-r²SCAN": 0.18, "HISS": 0.18, "r²SCAN": 0.18}, "part_of_each_relaxation_energy_from_ions_beyond_the_cell_eV": 0.33, "states": [{"charge": -1, "net_spin_μB": 1, "structure_in_HSE06": "One O lies between the sites, with 2 Si at 1.66 to 1.84 Å and 1 O at 2.00 Å. One B lies 0.63 Å from a 4-fold site of Si, with 3 O at 1.36 to 1.37 Å. One F lies 0.92 Å from a 2-fold site of O, with 1 Si at 1.63 Å.", "relaxation_energy_eV": {"HSE06": 1.83, "DD-r²SCAN": 1.98, "HISS": 1.94, "r²SCAN": 1.63}, "phonon_energy_meV": {"HSE06": 48, "DD-r²SCAN": 49, "HISS": 48, "r²SCAN": 46}, "Huang_Rhys_factor": {"HSE06": 34.0, "DD-r²SCAN": 36.0, "HISS": 36.0, "r²SCAN": 31.0}}, {"charge": -2, "net_spin_μB": 0, "structure_in_HSE06": "One O lies between the sites, with 2 Si at 1.65 to 1.74 Å. One B lies 0.58 Å from a 4-fold site of Si, with 3 O at 1.36 to 1.37 Å. One F lies 0.85 Å from a 2-fold site of O, with 1 Si at 1.69 Å. Of the host's other atoms, these have drawn together: Si–Si from 3.06 to 2.54 Å.", "relaxation_energy_eV": {"HSE06": 2.16, "DD-r²SCAN": 2.28, "HISS": 2.25, "r²SCAN": 2.08}, "phonon_energy_meV": {"HSE06": 53, "DD-r²SCAN": 54, "HISS": 53, "r²SCAN": 51}, "Huang_Rhys_factor": {"HSE06": 38.0, "DD-r²SCAN": 39.0, "HISS": 39.0, "r²SCAN": 37.0}}], "electron_capture": {"reaction": "B_Si–F_i(-1) + e⁻ → B_Si–F_i(-2)", "centre": "repulsive", "energy_released_eV": {"HSE06": 3.18, "DD-r²SCAN": 4.17, "HISS": 3.71, "r²SCAN": 2.79}, "barrier_on_the_curves_eV": {"r²SCAN": 0.05}, "Marcus's_barrier_eV": {"HSE06": 0.18, "DD-r²SCAN": 0.49, "HISS": 0.31, "r²SCAN": 0.12}, "emitted_light_eV": {"HSE06": 1.02, "DD-r²SCAN": 1.88, "HISS": 1.46, "r²SCAN": 0.71}, "its_width_at_0_K_eV": {"DD-r²SCAN": 0.91, "HISS": 0.9}, "absorbed_light_that_frees_the_carrier_eV": {"HSE06": 5.01, "DD-r²SCAN": 6.15, "HISS": 5.65, "r²SCAN": 4.41}, "doubts_on_the_cross_section": "With the coupling at B_Si–F_i(-1) instead, HSE06 gives 6.9e-24 cm². A point charge overstates the repulsion of so heavy or weakly screened a carrier.", "direct_multiphonon_cross_section_at_300_K_cm²": {"HSE06": 4.5e-22, "DD-r²SCAN": 2.9e-24, "HISS": 4.8e-23, "r²SCAN": 1.5e-21}, "its_range_among_the_hybrids_in_decades": 2.2, "in_HSE06": {"coupling_eV_per_u½Å": 0.005, "coupling_taken_at": "B_Si–F_i(-2)", "Sommerfeld_factor_at_300_K": 3.5e-05, "coefficient_at_300_K_cm³_per_s": 7.5e-15, "cross_section_cm²": {"150 K": 1.3e-23, "450 K": 2.9e-21}, "its_activation_energy_near_300_K_eV": 0.12}}, "hole_capture": {"reaction": "B_Si–F_i(-2) + h⁺ → B_Si–F_i(-1)", "centre": "attractive", "energy_released_eV": {"HSE06": 4.64, "DD-r²SCAN": 6.41, "HISS": 5.26, "r²SCAN": 3.82}, "barrier_rests_on_an_extended_curve_in": "DD-r²SCAN, HISS and r²SCAN", "barrier_on_the_curves_eV": {"HSE06": "not found, as too few points count", "DD-r²SCAN": "over 2.5", "r²SCAN": "1.4 to 2.1, by where the extension begins"}, "Marcus's_barrier_eV": {"HSE06": 0.88, "DD-r²SCAN": 2.15, "HISS": 1.2, "r²SCAN": 0.52}, "emitted_light_eV": {"HSE06": 2.81, "DD-r²SCAN": 4.43, "HISS": 3.32, "r²SCAN": 2.19}, "its_width_at_0_K_eV": {"HSE06": 0.71, "DD-r²SCAN": 0.79, "HISS": 0.77, "r²SCAN": 0.62}, "absorbed_light_that_frees_the_carrier_eV": {"HSE06": 6.8, "DD-r²SCAN": 8.7, "HISS": 7.51, "r²SCAN": 5.9}, "doubts_on_the_cross_section": "An attractive centre often captures much faster through its hydrogen-like states.", "direct_multiphonon_cross_section_at_300_K_cm²": {"DD-r²SCAN": "under 1e-24", "HISS": "under 1e-24"}, "in_HSE06": {"coupling_eV_per_u½Å": 0.02, "coupling_taken_at": "B_Si–F_i(-2)", "Sommerfeld_factor_at_300_K": 130.0}}, "agreement_between_methods": {"the_level_lies": {"in the gap's upper half": "HSE06, DD-r²SCAN, HISS and r²SCAN"}, "the_lower_barrier_on_the_curves_is": {"the electron's": "DD-r²SCAN and HISS"}, "the_electron's_capture_is": {"inverted": "HSE06, DD-r²SCAN, HISS and r²SCAN"}, "the_hole's_capture_is": {"inverted": "HSE06, DD-r²SCAN, HISS and r²SCAN"}, "range_of_λ_among_the_hybrids_as_percent_of_its_mean": 7}, "atoms_in_HSE06": {"orbital_that_takes_the_carrier": "By Löwdin's projections at x = 0.5 and one k-point, which can make like atoms differ, it has 48% on O1 (mostly p) and 48% on O5 (mostly p), and 1% on the half of the atoms that is furthest from the defect.", "bonds_and_near_distances_that_change_most_Å_from_-1_to_-2": ["Si2–Si1 2.880 → 2.538", "O1–O5 2.00 → 2.26", "Si1–O5 1.853 → 1.749", "Si2–O1 1.840 → 1.740", "Si2–O7 1.682 → 1.767", "Si1–O6 1.651 → 1.712", "Si1–F1 1.631 → 1.687"], "columns": "atom | place at x = 0, in Å from the defect's middle | move to x = 1, in Å | moments at x = 0 and 1, in μB | Bader charges likewise", "nearest_atoms": ["B1 | -0.85 0.77 -1.35 | 0.06 -0.02 0.00 | 0.00 0.00 | 2.46 2.46", "F1 | 1.18 -0.19 -0.20 | -0.06 0.00 0.02 | 0.00 0.00 | -0.88 -0.88", "O1 | -0.33 -0.57 1.56 | -0.12 0.13 -0.03 | 0.48 0.00 | -1.25 -1.65", "O2 | -1.36 1.54 -0.36 | 0.02 0.04 -0.07 | 0.01 0.00 | -1.66 -1.66", "O3 | -1.43 -0.45 -1.57 | 0.03 -0.01 0.00 | 0.00 0.00 | -1.65 -1.65", "O4 | 0.12 1.20 -2.21 | 0.05 -0.03 -0.03 | 0.00 0.00 | -1.65 -1.66", "Si1 | 0.94 -1.39 0.88 | -0.14 0.02 0.10 | 0.01 0.00 | 3.35 3.34", "Si2 | -1.33 -1.70 2.62 | 0.15 0.03 -0.08 | 0.01 0.00 | 3.35 3.34", "O6 | 0.92 -2.61 -0.23 | -0.04 0.05 -0.02 | 0.00 0.00 | -1.67 -1.66", "O7 | -1.94 -3.05 3.41 | 0.09 0.01 0.01 | 0.00 0.00 | -1.67 -1.66"]}, "curves_in_HSE06": {"columns": "x | Q in u½Å | the cell's energy in eV above its own minimum, of B_Si–F_i(-1) | of B_Si–F_i(-2). Brackets mark a point that the curve leaves out, as one charge's electrons are changing their state there or before it, and a dash one that wasn't obtained.", "points": ["-1.30 | -3.12 | 2.593 | (7.901)", "-0.95 | -2.28 | 1.396 | (6.323)", "-0.62 | -1.49 | 0.598 | 4.647", "-0.30 | -0.72 | 0.140 | 3.056", "0.00 | 0.00 | 0.000 | 1.829", "0.25 | 0.60 | 0.097 | 1.037", "0.50 | 1.20 | 0.388 | 0.464", "0.75 | 1.79 | 0.865 | 0.117", "1.00 | 2.39 | 1.495 | 0.000", "1.27 | 3.05 | 2.243 | 0.143", "1.56 | 3.73 | (3.065) | 0.605", "1.85 | 4.42 | – | 1.407", "2.14 | 5.13 | – | 2.612"]}, "host_crystal": {"primitive_cell_Å": ["4.9192 0.0000 0.0000", "-2.4596 4.2602 0.0000", "0.0000 0.0000 5.4160"], "supercell_matrix": [[-2, 1, 0], [-2, -3, 0], [2, 1, 2]], "nearest_image_Å": 13, "means_over_directions_in_r²SCAN": {"optical_permittivity": 2.4, "static_permittivity": 4.5, "mean_longitudinal_optical_phonon_meV": 124}, "masses_of_one_band_and_valley_in_HSE06": {"electron": {"density_of_states": 0.49, "harmonic_mean": 0.49}, "hole": {"density_of_states": 4.2, "harmonic_mean": 3.0}}}, "notes_on_the_results": {"notes_with_values_in_HSE06_unless_they_name_another_method": ["This B_Si–F_i(-2) lies 0.47 eV above the lowest that was found at that charge, and so is metastable. The level between the two charges' lowest states is at 4.17 eV from the valence band's edge.", "In the search for starts this pair at -2 lay above its separated parts at every Fermi level, so there it isn't bound, and would last only while they can't move.", "A level that involves a strongly relaxed state can depend on the cell. "]}, "run_times": ["HSE06 relaxation and search for lower electronic states in our DFT code, 4 runs (145 atoms): 18 to 31 s each on one H100.", "HSE06 in our DFT code: both charges' relaxations, the points of both curves, and the searches for lower electronic states (145 atoms): 125 s on one H100.", "HSE06 relaxation of the perfect supercell, and band edges in the primitive cell, in our DFT code (144 atoms): 15 s on one H200.", "HSE06 electron–phonon couplings with the band edges in our DFT code (145 atoms): 117 s on one H100.", "DD-r²SCAN in our DFT code: both charges' relaxations, the points of both curves, and the searches for lower electronic states (145 atoms): 219 s on one H100.", "DD-r²SCAN relaxation of the perfect supercell, and band edges in the primitive cell, in our DFT code (144 atoms): 16 s on one H200.", "HISS in our DFT code: both charges' relaxations, the points of both curves, and the searches for lower electronic states (145 atoms): 185 s on one H100.", "HISS relaxation of the perfect supercell, and band edges in the primitive cell, in our DFT code (144 atoms): 24 s on one H200.", "r²SCAN in our DFT code: both charges' relaxations, the points of both curves, and the searches for lower electronic states (145 atoms): 574 s on 32 vCPUs (AMD EPYC 9755).", "r²SCAN relaxation of the perfect supercell, and band edges in the primitive cell, in our DFT code (144 atoms): 10 s on 32 vCPUs (AMD EPYC)."]}